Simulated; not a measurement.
{"formula": "AcAg2Ge2", "space_group": "I4/mmm", "property": "electric field gradients and quadrupole couplings", "method": {"name": "r²SCAN", "program": "dft", "known_error": "In our tests on 74 crystals, 83 quadrupole couplings of various elements lay typically 10% from the measured ones, and within 25% four times in five, though small ones can be far off."}, "notes": ["The gradients are for atoms at rest. Vzz is the tensor's principal value of largest size. A coupling is the size of eQVzz/h, for the isotope's tabulated quadrupole moment Q (Stone, IAEA, INDC(NDS)-0833, 2021).", "We haven't compared a gradient at Ac with measurement, so the known error doesn't cover it.", "The values leave out spin–orbit coupling."], "caution": "Some of these results are doubtful; see the notes after them.", "values": {"sites": {"Ac": {"Vzz_1e21_V_per_m2": 6.75, "asymmetry": 0.0}, "Ag": {"Vzz_1e21_V_per_m2": -3.24, "asymmetry": 0.0}, "Ge": {"Vzz_1e21_V_per_m2": 6.64, "asymmetry": 0.0, "Vzz_axis": "along c (towards a neighbouring Ge)", "isotope": "73Ge", "quadrupole_coupling_size_MHz": 31.5, "highest_NQR_line_MHz": 5.25}}}, "structure": {"cell": {"a": 4.485, "c": 10.954}, "sites": [["Ac", "2a", 0, 0, 0], ["Ag", "4d", 0, 0.5, 0.25], ["Ge", "4e", 0, 0, 0.3856]], "relaxed_in": "r²SCAN", "starting_structure": "a calculated one from the Open Quantum Materials Database"}, "ground_state": {"method": "r²SCAN", "program": "dft", "energy_above_hull_meV_per_atom": 0, "magnetic_order": "none"}, "notes_on_the_results": {"notes": ["By Löwdin's projections, Ge's p orbital along the axis of Vzz holds 0.90 electrons, and the two across it 1.11 each on average. These counts move charge from anions to cations, so they compare only between sites with like neighbours, and to about 0.03 electron. In our tests such counts followed large changes of a gradient, but not always those of about 10%.", "At Ac and Ag, a coarser mesh of k-points may change the gradient by up to a quarter, or by 0.04 × 10²¹ V/m² where it is small."]}, "run_times": {"this_property": ["r²SCAN single point with electric field gradients, 2 runs (5 atoms): 19 s (1,600 k-points) and 40 s (3,888 k-points) on 4 vCPUs (Intel Xeon).", "r²SCAN single point (5 atoms, 864 k-points): 21 s on 4 vCPUs (Intel Xeon).", "Together these used 5.3 vCPU-minutes."]}}